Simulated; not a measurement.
{"formula": "Tl2Co3Cl8", "space_group": "C2/m", "property": "band gap", "method": {"name": "HSE06, without phonons or spin–orbit coupling, but for the values that name the coupling", "program": "dft", "known_error": "In our tests on 44 magnetic insulators of 3d metals, HSE06 missed the measured gap, mostly an edge of absorption, by 0.7 eV on average, and was usually too wide."}, "notes": ["Whether the gap is direct is judged in the zone of the magnetic cell, which is twice as large as the crystal's primitive cell and folds its bands.", "Excitations within a partly filled d shell can absorb light far below this gap.", "That is with the moments along c, and is only an estimate, since a magnet's band edges may be other states in the two methods.", "The remaining notes are on the crystal's structure and ground state.", "r²SCAN+U+rVV10 can choose the wrong magnetic order, or give one to a crystal that really has none."], "values": {"band_gap_eV": 3.73, "gap_type": "direct", "least_direct_gap_eV": 3.73, "band_gap_with_spin_orbit_eV": 3.72, "sizes_of_the_largest_moments_within_atomic_spheres_μB": {"Co": 2.69}}, "structure": {"cell": {"a": 15.127, "b": 7.265, "c": 6.306, "beta": 106.16}, "sites": [["Tl", "4i", 0.2654, 0, 0.8337], ["Co", "2a", 0, 0, 0], ["Co", "4h", 0, 0.2551, 0.5], ["Cl", "4i", 0.0941, 0, 0.3961], ["Cl", "4i", 0.3987, 0, 0.5499], ["Cl", "8j", 0.0892, 0.2359, 0.8852]], "relaxed_in": "r²SCAN+U+rVV10 (U = 2.3 eV on Co)", "starting_structure": "a calculated one from the Alexandria database"}, "ground_state": {"method": "r²SCAN+U+rVV10", "program": "dft", "energy_above_hull_meV_per_atom": 47, "band_gap_eV": 2.8, "band_gap_with_spin_orbit_eV": 2.78, "magnetic_order": "antiferromagnetic"}, "notes_on_the_results": {"notes": ["The gap with spin–orbit coupling is HSE06's, less the 0.01 eV that the coupling takes from the gap in r²SCAN+U+rVV10 on this structure."]}, "run_times": {"this_property": ["HSE06 single point with band energies (26 atoms, 18 k-points, bands at 7 k-points, spin-polarised): 1.9 min on 32 vCPUs (Intel Xeon)."]}}